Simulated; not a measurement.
{"formula": "FeInVF6", "space_group": "C2", "property": "altermagnetism and spin splitting", "method": {"name": "r²SCAN+U (U = 2.5 eV on Fe and 1 eV on V)", "program": "our DFT code", "known_error": "Its classing of a given order agreed with a second analysis for all 137 antiferromagnets in our tests, so it is as sure as the calculated order and structure."}, "notes": ["In the calculated order, spins are opposed in all of the Fe–V pairs at 3.13 Å and in none at 3.14 Å. The real crystal's pattern can be another.", "The remaining notes are on the crystal's structure and ground state.", "In our tests on five chlorides and bromides, the gap in r²SCAN with a U was up to 1.5 eV too narrow. We have tested no fluoride, whose gap may be several eV too narrow.", "r²SCAN+U can choose the wrong magnetic order, or give one to a crystal that really has none."], "values": {"is_altermagnet": false, "largest_spin_moment_within_a_sphere_μB": 3.46}, "structure": {"cell": {"a": 5.362, "b": 9.539, "c": 5.838, "beta": 90.71}, "sites": [["Fe", "2a", 0, 0, 0], ["In", "2b", 0, 0.3372, 0.5], ["V", "2a", 0, 0.6722, 0], ["F", "4c", 0.1288, 0.825, 0.8159], ["F", "4c", 0.1807, 0.5278, 0.8192], ["F", "4c", 0.2087, 0.1491, 0.8087]], "relaxed_in": "r²SCAN+U (U = 2.5 eV on Fe and 1 eV on V)", "starting_structure": "a calculated one from the Alexandria database"}, "ground_state": {"method": "r²SCAN+U", "program": "our DFT code", "energy_above_hull_meV_per_atom": 59, "magnetic_order": "antiferromagnetic"}, "repeats": [{"of": "an analysis of altermagnetism", "report": ["VASP calculated it again in r²SCAN+U, from its magnetic order and with no atom moved. The largest moment in an atom's sphere is 3.47 μB, where it was 3.46.", "Spin symmetry: it isn't an altermagnet, since a translation takes one spin's atoms to the other's, which makes the two spins' bands the same at every k-point. None of the orders that the ground state searched is one.", "VASP made no search of its own for magnetic orders."], "run_times": {"this_calculation": ["Our DFT code, r²SCAN+U single point, 4 runs (18 atoms, spin-polarised): from 17 s (24 k-points, light settings) to 26 s (36 k-points) on 4 vCPUs (AMD EPYC), summing to 83 s.", "Our DFT code, r²SCAN+U single point (18 atoms, 147 k-points, spin-polarised): 17 s on 16 vCPUs (AMD EPYC).", "Our DFT code, r²SCAN+U search for the lowest filling of the orbitals, 2 runs (18 atoms, 12 k-points, spin-polarised, light settings): 13 s to 2.5 min each on 4 vCPUs (AMD EPYC)."]}}], "notes_on_the_results": {"notes": ["It isn't an altermagnet, since a translation takes one spin's atoms to the other's, which makes the two spins' bands the same at every k-point. None of the orders that were searched is one."]}}